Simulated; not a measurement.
{"formula": "BAs", "space_group": "F-43m", "property": "a dopant's or impurity's charge states, levels and formation energy", "of": {"defect": "Bi on B's site"}, "series": ["Guests on B's site in BAs (F-43m)", "Bi on B's site in different crystals"], "results": {"r²SCAN": {"method": {"name": "r²SCAN supercell at one k-point, searched from several starting structures in PBEsol, corrected for its size, and set against HSE06's band edges, with the energies of the states that are stable or nearly so from a larger supercell of 128 atoms at four k-points", "program": "VASP 6.6.1 for the supercells and the alignment of the band edges, and our DFT code for the host's permittivities, gap in HSE06 and competing phases, with our own scripts for the search, the relaxations and the size correction", "known_error": "As it's run here, against 16 measured levels of s and p elements on a site (12 in Si or Ge), this method was 0.09 eV off on average, or 7% of the gap (34% at worst), where guessing mid-gap is 31% off. That passed our mark. It gave no value for 2 more. The tests of the method as it's run here weren't blind: the calculation, and our rules for which values count, were refined after results on those cases had been seen, though nothing was fitted to them. Formation energies were checked only for 8 interstitial 3d metals in Si, and were 0.43 eV (16%) from measured ones on average, and mostly too low.", "formation_energies": "They are VASP's, all lowered by 0.10 eV, which is our DFT code's difference from it on single points at a charge of +1, each with its own elements. That is because VASP's PAW files here are lighter."}, "values": {"host_band_gap_in_HSE06_eV": 1.83, "stable_charges": [2, 1, 0], "further_charges_may_be_stable": true, "transition_levels": [{"charges": "+2/+1", "above_valence_band_eV": 0.6, "below_conduction_band_eV": 1.23}, {"charges": "+1/0", "above_valence_band_eV": 1.13, "below_conduction_band_eV": 0.7}], "formation_energy_with_fermi_level_at_valence_band_top_eV": {"+2": 4.69, "+1": 5.29, "0": 6.42}, "formation_energy_with_fermi_level_in_mid_gap_eV": 6.21, "growth_for_these_energies": {"favours_the_defect": "most", "chemical_potentials_from_elements_at_0_K_eV": {"Bi": -0.05, "B": -0.24}, "in_equilibrium_with": ["the phases into which the crystal would decompose, in its place", "elemental As", "solid BiAs (structure by analogy)", "solid B₆As from the Materials Project"]}, "unpaired_electrons": {"+2": 0, "+1": 1, "0": 0}}, "bader_charges": {"method": "Bader's partition of r²SCAN's density in our DFT code, on VASP's structures and spins, in units of e. They are usually much smaller than formal charges.", "by_the_cell's_charge": {"+2": {"guest": 0.5, "atom_that_it_replaces": 0.21, "nearest_neighbours": [{"element": "As", "count": 4, "mean_charge": -0.31, "in_the_perfect_crystal": -0.21}]}, "+1": {"guest": 0.51, "atom_that_it_replaces": 0.21, "nearest_neighbours": [{"element": "As", "count": 4, "mean_charge": -0.36, "in_the_perfect_crystal": -0.21}]}, "0": {"guest": 0.56, "atom_that_it_replaces": 0.21, "nearest_neighbours": [{"element": "As", "count": 4, "mean_charge": -0.36, "in_the_perfect_crystal": -0.21}]}}}, "second_code": {"method": "Our DFT code repeated the stable states in r²SCAN as single points on VASP's structures and spins, with its own PAW files and its own energies of the elements. It then searched each for a lower electronic state, with the spin free and the atoms held. The structures, the band edges, any change in a larger supercell and any hydrogen-like estimate are taken from the first calculation, so those aren't checked.", "levels_above_valence_band": {"(+2/+1)": {"VASP_eV": 0.6, "dft_eV": 0.62, "difference_as_percent_of_the_gap": 1.1}, "(+1/0)": {"VASP_eV": 1.13, "dft_eV": 1.14, "difference_as_percent_of_the_gap": 0.4}}, "formation_energy_from_the_elements_in_mid_gap": {"VASP_eV": 6.5, "dft_eV": 6.39, "difference_as_percent": -1.6}, "search_by_charge": {"+2": "It found no state more than 0.05 eV lower.", "+1": "It found no state more than 0.05 eV lower.", "0": "It found no state more than 0.05 eV lower."}}, "g0w0": {"method": "Our DFT code ran G₀W₀ from r²SCAN, without spin–orbit coupling, on the host's own cell, with a k-mesh of 5×5×5, and on the defect's closed shells, with the supercell's 54 sites and one k-point. A closed shell's quasiparticle gives the level with the atoms held, and our own code corrects that for the cell's size, taking its charge as a point. VASP's energy of the relaxation that follows is added where an electron leaves, and subtracted where one arrives. A level that takes several electrons at once is the mean of its steps. These levels weren't converged in the cell's size or checked against measurements, and a d or f level can depend strongly on the functional from which G₀W₀ starts.", "host's_gap_eV": 2.01, "levels": {"(+2/+1)": {"r²SCAN's_level_as_percent_of_HSE06's_gap": 33, "G₀W₀'s_level_above_its_valence_band_eV": 0.71, "as_percent_of_its_gap": 35, "steps": [{"from_charge": 2, "to_charge": 1, "G₀W₀'s_level_with_the_atoms_held_eV": 0.91, "r²SCAN's_relaxation_energy_eV": 0.09, "change_in_a_larger_supercell_eV": -0.11}]}, "(+1/0)": {"r²SCAN's_level_as_percent_of_HSE06's_gap": 62, "G₀W₀'s_level_above_its_valence_band_eV": 1.25, "as_percent_of_its_gap": 62, "steps": [{"from_charge": 0, "to_charge": 1, "G₀W₀'s_level_with_the_atoms_held_eV": 0.92, "r²SCAN's_relaxation_energy_eV": 0.26, "change_in_a_larger_supercell_eV": 0.06}]}}}}, "HSE06": {"method": {"name": "HSE06 supercell at one k-point, with the atoms relaxed from where r²SCAN left them after a search in PBEsol, and corrected for its size, with r²SCAN's changes of energy in a larger supercell of 128 atoms at four k-points", "program": "Our DFT code, after the semilocal runs in VASP 6.6.1, with our own scripts for the search, the relaxations and the size correction", "known_error": "As it's run here, against 18 measured levels of s and p elements on a site (13 in Si or Ge), this method was 0.08 eV off on average, or 9% of the gap (36% at worst), and mostly too high, where guessing mid-gap is 32% off. That passed our mark. The tests of the method as it's run here weren't blind: the calculation, and our rules for which values count, were refined after results on those cases had been seen, though nothing was fitted to them."}, "values": {"host_band_gap_eV": 1.83, "stable_charges": [2, 1, 0], "further_charges_may_be_stable": true, "transition_levels": [{"charges": "+2/+1", "above_valence_band_eV": 0.68, "below_conduction_band_eV": 1.15}, {"charges": "+1/0", "above_valence_band_eV": 1.13, "below_conduction_band_eV": 0.69}], "capture_of_a_carrier": {"check_of_the_relaxation_energy": {"method": "r²SCAN in VASP, on its own structures, corrected for each cell's size", "in_the_first_supercell_at_one_k_point_eV": 0.26, "in_128_atoms_with_four_k_points_eV": 0.19, "note": "If the defect's level is nearly degenerate, those four can hide a real Jahn–Teller distortion, and that cell's value may itself be too low."}, "doubt": "In r²SCAN a larger supercell with four k-points makes the relaxation energy 27% lower. If the defect's level is nearly degenerate, those four can hide a real Jahn–Teller distortion, and that cell's value may itself be too low. Neither cell's value is known to be right. This capture's own is the first cell's, so it and the distance, Huang–Rhys factor, barrier and emission that go with it can't be trusted. The zero-phonon line doesn't depend on it.", "charge_before": 0, "captures": "hole", "zero_phonon_line_eV": 1.13, "relaxation_energy_eV": 0.25, "mean_phonon_energy_meV": 28, "huang_rhys_factor": null, "classical_barrier_to_nonradiative_capture_eV": null, "emission_peak_if_radiative_eV": null, "emission_width_at_300_K_eV": null}}}, "DD-RSH-CAM": {"method": {"name": "DD-RSH-CAM supercell at one k-point, with the atoms relaxed from where r²SCAN left them after a search in PBEsol, and corrected for its size, with r²SCAN's changes of energy in a larger supercell of 128 atoms at four k-points", "program": "Our DFT code, after the semilocal runs in VASP 6.6.1, with our own scripts for the search, the relaxations and the size correction", "known_error": "As it's run here, against 16 measured levels of s and p elements on a site (13 in Si or Ge), this method was 0.10 eV off on average, or 10% of the gap (42% at worst), and mostly too high, where guessing mid-gap is 31% off. That passed our mark. It gave no value for 2 more. The tests of the method as it's run here weren't blind: the calculation, and our rules for which values count, were refined after results on those cases had been seen, though nothing was fitted to them."}, "values": {"host_band_gap_eV": 1.79, "stable_charges": [2, 1, 0], "further_charges_may_be_stable": true, "transition_levels": [{"charges": "+2/+1", "above_valence_band_eV": 0.64, "below_conduction_band_eV": 1.16}, {"charges": "+1/0", "above_valence_band_eV": 1.1, "below_conduction_band_eV": 0.7}], "capture_of_a_carrier": {"check_of_the_relaxation_energy": {"method": "r²SCAN in VASP, on its own structures, corrected for each cell's size", "in_the_first_supercell_at_one_k_point_eV": 0.26, "in_128_atoms_with_four_k_points_eV": 0.19, "note": "If the defect's level is nearly degenerate, those four can hide a real Jahn–Teller distortion, and that cell's value may itself be too low."}, "doubt": "In r²SCAN a larger supercell with four k-points makes the relaxation energy 27% lower. If the defect's level is nearly degenerate, those four can hide a real Jahn–Teller distortion, and that cell's value may itself be too low. Neither cell's value is known to be right. This capture's own is the first cell's, so it and the distance, Huang–Rhys factor, barrier and emission that go with it can't be trusted. The zero-phonon line doesn't depend on it.", "charge_before": 0, "captures": "hole", "zero_phonon_line_eV": 1.1, "relaxation_energy_eV": 0.24, "mean_phonon_energy_meV": 28, "huang_rhys_factor": null, "classical_barrier_to_nonradiative_capture_eV": null, "emission_peak_if_radiative_eV": null, "emission_width_at_300_K_eV": null}}}}, "formation_energy_from_the_elements_in_mid_gap": {"about": "The guest comes from its element at 0 K, and any atom that it replaces returns to its own, so no compound limits their chemical potentials. The Fermi level is in the middle of HSE06's gap, and each method has its own lowest charge there. The elements have r²SCAN's structures and magnetic orders in each method, but for weak moments and moves worth under 0.05 eV, and any change that r²SCAN found in a larger supercell is added in each. Unless it's noted otherwise, the r²SCAN and rev-vdW-DF2 values are VASP's, shifted by our DFT code's difference from it on single points in r²SCAN. The HSE06 value comes from the same code and supercells as its levels, with no dispersion forces. The rev-vdW-DF2 value comes from single points in VASP on r²SCAN's structures and spins, at each charge within 0.5 eV of the lowest in r²SCAN. HSE06's and rev-vdW-DF2's formation energies haven't been checked against measurements.", "r²SCAN": {"program": "VASP, shifted towards our DFT code", "charge": 1, "energy_eV": 6.39}, "HSE06": {"program": "our DFT code", "charge": 1, "energy_eV": 6.26, "by_charge_with_fermi_level_at_valence_band_top_eV": {"+2": 4.67, "+1": 5.35, "0": 6.48}}, "rev-vdW-DF2": {"program": "VASP, shifted towards our DFT code", "charge": 1, "energy_eV": 6.23}, "agreement": {"on_the_sign": "they agree", "spread_eV": 0.16, "spread_as_percent_of_the_mean_size": 3}}, "explaining_quantities": {"about": "These are for the first supercell, and the charges that came out stable, except those whose energy is only an estimate. Each functional relaxes from the last one's structure, and stops once it's predicted to gain under 8 meV more (16 in r²SCAN, after its first step), so distances may be a few hundredths of an Å off its own minimum, or still the last one's. One k-point can split bonds that should be equal, by as much as 6% for a soft centre in a narrow gap, and so a splitting of that size doesn't show a real distortion. A guest's move off its site may be false too. Orbitals are Kohn–Sham ones at the supercell's one k-point, which misses the band edges, and count from that functional's own valence-band top with no correction for the cell's charge, so they aren't transition levels. The nearest atoms needn't all be bonded.", "host_band_edges_on_r²SCAN's_structure_with_the_mean_potentials_aligned": {"r²SCAN": {"valence_band_top_eV": 0.0, "conduction_band_bottom_eV": 1.37}, "HSE06": {"valence_band_top_eV": -0.3, "conduction_band_bottom_eV": 1.52}}, "host_static_permittivity_in_r²SCAN_principal_values": [9.4, 9.4, 9.4], "r²SCAN": {"moments_and_shares": "within VASP's atomic spheres", "nearest_atoms_of_the_replaced_atom_Å": {"As": [2.07, 2.07, 2.08, 2.08]}, "by_charge": {"+2": {"nearest_atoms_Å": {"As": [2.48, 2.48, 2.49, 2.49]}, "guest_off_its_site_Å": 0.1, "largest_move_of_a_host_atom_Å": 0.47, "the_cell's_moment_μB": 0, "highest_filled_orbital": {"eV": -0.37, "percent_on_the_guest": 5}, "lowest_empty_orbital": {"eV": 1.04, "percent_on_the_guest": 13}}, "+1": {"nearest_atoms_Å": {"As": [2.52, 2.52, 2.53, 2.53]}, "guest_off_its_site_Å": 0.2, "largest_move_of_a_host_atom_Å": 0.64, "the_cell's_moment_μB": 1, "moment_on_the_guest_μB": 0.01, "highest_filled_orbital": {"eV": 0.81, "percent_on_the_guest": 12}, "lowest_empty_orbital": {"eV": 1.18, "percent_on_the_guest": 12}}, "0": {"nearest_atoms_Å": {"As": [2.52, 2.53, 2.55, 2.65], "B": [3.1, 3.14, 3.15]}, "guest_off_its_site_Å": 0.43, "largest_move_of_a_host_atom_Å": 1.0, "the_cell's_moment_μB": 0, "highest_filled_orbital": {"eV": 0.69, "percent_on_the_guest": 11}, "lowest_empty_orbital": {"eV": 1.89, "percent_on_the_guest": 6}}}}, "HSE06": {"moments_and_shares": "Hirshfeld's and Voronoi's, in our DFT code", "nearest_atoms_of_the_replaced_atom_Å": {"As": [2.07, 2.07, 2.08, 2.08]}, "by_charge": {"+2": {"nearest_atoms_Å": {"As": [2.48, 2.48, 2.48, 2.48]}, "guest_off_its_site_Å": 0.09, "largest_move_of_a_host_atom_Å": 0.45, "the_cell's_moment_μB": 0, "highest_filled_orbital": {"eV": -0.45, "percent_on_the_guest": 3}, "lowest_empty_orbital": {"eV": 1.59, "percent_on_the_guest": 8}}, "+1": {"nearest_atoms_Å": {"As": [2.51, 2.51, 2.52, 2.53]}, "guest_off_its_site_Å": 0.19, "largest_move_of_a_host_atom_Å": 0.63, "the_cell's_moment_μB": 1, "moment_on_the_guest_μB": 0.05, "highest_filled_orbital": {"eV": 1.04, "percent_on_the_guest": 8}, "lowest_empty_orbital": {"eV": 1.68, "percent_on_the_guest": 7}}, "0": {"nearest_atoms_Å": {"As": [2.53, 2.54, 2.57, 2.65], "B": [3.09, 3.14, 3.15]}, "guest_off_its_site_Å": 0.44, "largest_move_of_a_host_atom_Å": 1.01, "the_cell's_moment_μB": 0, "highest_filled_orbital": {"eV": 0.8, "percent_on_the_guest": 7}, "lowest_empty_orbital": {"eV": 2.37, "percent_on_the_guest": 4}}}}, "DD-RSH-CAM": {"moments_and_shares": "Hirshfeld's and Voronoi's, in our DFT code", "nearest_atoms_of_the_replaced_atom_Å": {"As": [2.07, 2.07, 2.08, 2.08]}, "by_charge": {"+2": {"nearest_atoms_Å": {"As": [2.48, 2.48, 2.48, 2.48]}, "guest_off_its_site_Å": 0.1, "largest_move_of_a_host_atom_Å": 0.46, "the_cell's_moment_μB": 0, "highest_filled_orbital": {"eV": -0.43, "percent_on_the_guest": 3}, "lowest_empty_orbital": {"eV": 1.6, "percent_on_the_guest": 7}}, "+1": {"nearest_atoms_Å": {"As": [2.5, 2.5, 2.52, 2.55]}, "guest_off_its_site_Å": 0.17, "largest_move_of_a_host_atom_Å": 0.64, "the_cell's_moment_μB": 1, "moment_on_the_guest_μB": 0.05, "highest_filled_orbital": {"eV": 0.96, "percent_on_the_guest": 7}, "lowest_empty_orbital": {"eV": 1.69, "percent_on_the_guest": 6}}, "0": {"nearest_atoms_Å": {"As": [2.54, 2.54, 2.58, 2.64], "B": [3.09, 3.14, 3.15]}, "guest_off_its_site_Å": 0.44, "largest_move_of_a_host_atom_Å": 1.01, "the_cell's_moment_μB": 0, "highest_filled_orbital": {"eV": 0.73, "percent_on_the_guest": 7}, "lowest_empty_orbital": {"eV": 2.34, "percent_on_the_guest": 3}}}}}, "structure": {"host": {"relaxed_in": "r²SCAN", "relaxed_by": "our DFT code", "cell": {"a": 4.784}, "sites": [["B", "4a", 0, 0, 0], ["As", "4c", 0.25, 0.25, 0.25]], "starting_structure": "a measured one from the Crystallography Open Database"}, "defect_in_r²SCAN": {"supercell_vectors_Å": [[-7.177, 0.0, 7.177], [0.0, 7.177, 7.177], [-7.177, 7.177, 0.0]], "the_16_nearest_atoms_from_the_guest_by_charge_Å": {"+2": [["As", 1.47, -1.48, -1.35], ["As", -1.47, 1.48, -1.35], ["As", 1.39, 1.4, 1.52], ["As", -1.39, -1.4, 1.52], ["B", 2.44, 0.0, -2.34], ["B", 0.01, 2.45, -2.34], ["B", -0.01, -2.45, -2.34], ["B", -2.45, -0.01, -2.34], ["B", 2.43, 2.43, 0.09], ["B", -2.43, -2.43, 0.09], ["B", 2.43, -2.44, 0.14], ["B", -2.44, 2.44, 0.14], ["B", 2.42, -0.03, 2.53], ["B", -2.43, 0.03, 2.53], ["B", -0.04, 2.43, 2.53], ["B", 0.03, -2.43, 2.53]], "+1": [["As", 1.31, 1.48, 1.56], ["As", -1.48, -1.32, 1.56], ["As", -1.54, 1.54, -1.28], ["As", 1.49, -1.49, -1.4], ["B", -0.1, -2.38, -2.29], ["B", 2.38, 0.09, -2.29], ["B", 2.36, -2.36, 0.2], ["B", -0.07, 2.52, -2.27], ["B", -2.52, 0.08, -2.27], ["B", 2.35, 2.51, 0.17], ["B", -2.51, -2.35, 0.17], ["B", 2.34, 0.06, 2.59], ["B", -0.06, -2.34, 2.59], ["B", -2.51, 2.51, 0.2], ["B", -2.49, 0.1, 2.58], ["B", -0.11, 2.49, 2.58]], "0": [["As", -1.62, -1.09, 1.6], ["As", 1.09, 1.63, 1.6], ["As", -1.62, 1.63, -1.1], ["As", 1.52, -1.52, -1.55], ["B", 2.18, -2.18, 0.28], ["B", -0.28, -2.21, -2.21], ["B", 2.22, 0.28, -2.22], ["B", -0.25, -2.17, 2.66], ["B", 2.17, 0.26, 2.66], ["B", -2.68, -2.17, 0.25], ["B", -2.67, 0.26, -2.18], ["B", -0.25, 2.67, -2.18], ["B", 2.17, 2.68, 0.26], ["B", -2.64, 0.29, 2.64], ["As", 0.94, -3.33, 1.43], ["As", 3.34, -0.94, 1.43]]}}}, "notes": {"on all the methods": ["Charges from +2 to 0 were calculated, in a supercell of 54 atoms whose images lie 10.1 Å apart. There, at one mean-value k-point, away from Γ, VASP relaxed 33 defect structures with PBEsol, and then, with r²SCAN, the best at each charge that the defect held. A relaxation stops, often at its first step in the second functional, once it is predicted to gain under 4 meV more in the first or 8 meV in the second (16 after its first step), and that gain is counted. One that runs out of steps may have up to 50 meV left. The size correction (after Kumagai and Oba) uses a static permittivity of 9.4. Of the structures in PBEsol, 20 began from random distortions, at charges of +2, +1 and 0. Where PBEsol left other forms near the best there, the lowest few were relaxed in r²SCAN too. Last, one in PBEsol began from the best structure of a nearby charge. That stage found no clearly lower state that is counted.", "Spin–orbit coupling is left out, and could move a level in the 6p shell of Bi by half an eV or more, though hardly one in its 6s shell. No run was made at a negative charge, since the search stops where PBEsol shows no level of the defect's own for more electrons, so such a state isn't ruled out.", "Only the nearest neighbours are listed, so longer bonds may be left out.", "Every value leaves out spin–orbit coupling, which in r²SCAN narrows the host's gap by 0.07 eV (5%).", "The host was relaxed with its symmetry kept. On a coarser k-mesh that both codes took, VASP's gap with the supercell's PAW files differs from our DFT code's in HSE06 by +0.004 eV (+0.2%), and in DD-RSH-CAM by +0.047 eV (+2.6%). The conduction-band bottom is set by our DFT code's gap, so depths below it from VASP's cells would change by as much against VASP's own.", "DD-RSH-CAM's share of exact exchange comes from the electronic permittivity in r²SCAN, and wasn't made self-consistent. Fitted to the screening in the random-phase approximation on r²SCAN's bands, its inverse range is 1.37 Å⁻¹.", "The search can still miss a lower structure. In 91 settled defects of a random sample, twelve further random starting structures at each charge that they held lowered the least energy at some Fermi level by over 0.1 eV in 11, in r²SCAN's first supercell. The median of those falls was 0.4 eV (17% of the gap), and the largest 1.9 eV. Counting unstable charges too, 27 of 424 states fell by over 0.1 eV. This record's values include no such further random structures.", "To scale any error here, 0.1 eV is 5.5% of this crystal's gap in HSE06. The tests and other runs of ours that the methods' notes cite mostly used earlier builds of the programs."], "on r²SCAN": ["Aligned by the mean electrostatic potential, HSE06's valence-band top lies 0.30 eV below r²SCAN's, and its conduction-band bottom 0.15 eV above r²SCAN's, whose gap is 1.37 eV with the supercell's settings. Unless it is said below, a deep level stays put while those edges move, so its depth changes by that edge's shift.", "With r²SCAN, VASP also relaxed the states that are stable or nearly so in a larger supercell, of 128 atoms whose images lie 13.5 Å apart, and corrected them likewise. That changed their energies by −0.28 eV at +2, −0.39 eV at +1 and −0.33 eV at 0. In that cell they and the perfect crystal were last relaxed with four k-points in place of one, which by itself changed their energies by up to 0.03 eV. The results include those changes, while the structures and the relaxation that follows a capture are the first cell's. Any other charge takes the change of the nearest one that was repeated. Counting from the valence-band top, the first cell alone gave (+2/+1) at 0.71 eV; (+1/0) at 1.07 eV. A still larger cell might move (+2/+1) and the formation energy by up to as much again, either way.", "At a charge of +2, it has 4 As at 2.49 Å, where B had 4 As at 2.07 Å. At a charge of +1, with one unpaired electron and 59% of the atoms' spin on four As, it has 4 As at 2.52 Å, where B had 4 As at 2.07 Å. At a charge of 0, it has 4 As at 2.52 to 2.65 Å, where B had 4 As at 2.07 Å, and lies 0.4 Å off the site, and one As atom has moved 1.0 Å away from the defect's site, and two As have formed a bond of 2.69 Å.", "These energies put the crystal 23 meV per atom above its competing phases of other formulas, which is within the functional's error, so it is taken as level with them, which narrows the chemical potentials' range or fixes them.", "The atoms then move, by 4.8 amu^½ Å in mass-weighted distance, and give 0.26 eV to phonons. By the forces that set off that motion, the phonons' mean energy is 30 meV. Any error in HSE06's gap passes into these energies. In our tests of an earlier version of this method in GaN, emission peaks were 0.15 to 0.9 eV too low, or 4 to 26% of its gap. In r²SCAN a larger supercell with four k-points makes the relaxation energy 27% lower. If the defect's level is nearly degenerate, those four can hide a real Jahn–Teller distortion, and that cell's value may itself be too low. Neither cell's value is known to be right. This capture's own is the first cell's, so it and the distance, Huang–Rhys factor, barrier and emission that go with it can't be trusted. The zero-phonon line doesn't depend on it.", "The supercell's shape and volume were held, and the strain around this Bi reaches its images, so the formation energies may be too high or too low.", "The chemical potentials rest on energies at 0 K in r²SCAN, by our DFT code, of the elements, the host and any competing phases, each relaxed within its symmetry and searched for lower magnetic states in small cells. Those phases were picked from lists of known and predicted crystals by earlier calculations and learned potentials' estimates, so one may have been missed. Unmeasured cells that seem to be only the host with a little of the guest weren't counted.", "The potentials depend on a compound of which our lists have no measured structure. If it isn't really so stable, the defect would usually cost less."], "on HSE06": ["Our DFT code then relaxed the perfect cell and three of the defect's structures in HSE06, on the same lattice. The perfect cell's atoms hardly moved. The valence-band top is the perfect cell's highest level, moved by HSE06's step from its k-point to the true top, and the gap of 1.8 eV is HSE06's by our DFT code.", "At each structure's end our DFT code searched for a lower electronic state, with the net spin free. The atoms were held in that search, so it can miss a state that is lower only once they have moved. For the states that count it found none more than 0.03 eV lower.", "With r²SCAN, VASP also relaxed the states that are stable or nearly so in a larger supercell, of 128 atoms whose images lie 13.5 Å apart, and corrected them likewise. That changed their energies by −0.28 eV at +2, −0.39 eV at +1 and −0.33 eV at 0. In that cell they and the perfect crystal were last relaxed with four k-points in place of one, which by itself changed their energies by up to 0.03 eV. HSE06 wasn't run in that cell, and its energies at those charges are given the same changes. A still larger cell might move a level by up to as much again, either way. Any other charge takes the change of the nearest one that was repeated.", "No negative state was found to be stable in the gap.", "At a charge of +2, it has 4 As at 2.48 Å, where B had 4 As at 2.07 Å. At a charge of +1, with one unpaired electron and 34% of the atoms' spin on three As, it has 4 As at 2.52 Å, where B had 4 As at 2.07 Å. At a charge of 0, it has 4 As at 2.53 to 2.65 Å and 1 B at 3.09 Å, where B had 4 As at 2.07 Å, and lies 0.4 Å off the site, and one As atom has moved 1.0 Å away from the defect's site, and two As have formed a bond of 2.69 Å.", "The defect's own relaxation in HSE06 gained 0.00 eV at +2, 0.00 eV at +1 and 0.01 eV at 0.", "The atoms then move, by 5.0 amu^½ Å in mass-weighted distance, and give 0.25 eV to phonons. By the forces that set off that motion, the phonons' mean energy is 28 meV. Any error in HSE06's gap passes into these energies. This hybrid's light, as it's calculated here, wasn't checked against measurement. In r²SCAN a larger supercell with four k-points makes the relaxation energy 27% lower. If the defect's level is nearly degenerate, those four can hide a real Jahn–Teller distortion, and that cell's value may itself be too low. Neither cell's value is known to be right. This capture's own is the first cell's, so it and the distance, Huang–Rhys factor, barrier and emission that go with it can't be trusted. The zero-phonon line doesn't depend on it."], "on DD-RSH-CAM": ["Our DFT code then relaxed the perfect cell and three of the defect's structures in DD-RSH-CAM, on the same lattice. The perfect cell's atoms hardly moved. The valence-band top is the perfect cell's highest level, moved by DD-RSH-CAM's step from its k-point to the true top, and the gap of 1.8 eV is DD-RSH-CAM's by our DFT code. DD-RSH-CAM's share of exact exchange falls from 100% at short range to 11% at long range, which is the inverse of the crystal's electronic permittivity, and is half way between at 0.3 Å.", "At each structure's end our DFT code searched for a lower electronic state, with the net spin free. The atoms were held in that search, so it can miss a state that is lower only once they have moved. For the states that count it found none more than 0.03 eV lower.", "With r²SCAN, VASP also relaxed the states that are stable or nearly so in a larger supercell, of 128 atoms whose images lie 13.5 Å apart, and corrected them likewise. That changed their energies by −0.28 eV at +2, −0.39 eV at +1 and −0.33 eV at 0. In that cell they and the perfect crystal were last relaxed with four k-points in place of one, which by itself changed their energies by up to 0.03 eV. DD-RSH-CAM wasn't run in that cell, and its energies at those charges are given the same changes. A still larger cell might move a level by up to as much again, either way. Any other charge takes the change of the nearest one that was repeated.", "As the Fermi level rises through the gap, the defect's charge goes from +2 to +1, then 0. (+2/+1) lies 0.64 eV above the valence-band top and 1.16 eV below the conduction-band bottom. (+1/0) lies 1.10 eV above the valence-band top and 0.70 eV below the conduction-band bottom. No negative state was found to be stable in the gap.", "That puts (+2/+1) 1.23 eV and (+1/0) 0.70 eV below HSE06's conduction-band bottom.", "At a charge of +2, it has 4 As at 2.48 Å, where B had 4 As at 2.07 Å. At a charge of +1, with one unpaired electron and 38% of the atoms' spin on four As, it has 4 As at 2.50 to 2.55 Å, where B had 4 As at 2.07 Å. At a charge of 0, it has 4 As at 2.54 to 2.64 Å and 1 B at 3.09 Å, where B had 4 As at 2.07 Å, and lies 0.4 Å off the site, and one As atom has moved 1.0 Å away from the defect's site, and two As have formed a bond of 2.69 Å.", "The defect's own relaxation in DD-RSH-CAM gained 0.00 eV at +2, 0.00 eV at +1 and 0.01 eV at 0.", "At a charge of 0 the defect can capture a hole from the valence-band top, which frees 1.10 eV. The atoms then move, by 5.1 amu^½ Å in mass-weighted distance, and give 0.24 eV to phonons. By the forces that set off that motion, the phonons' mean energy is 28 meV. Any error in DD-RSH-CAM's gap passes into these energies. This hybrid's light, as it's calculated here, wasn't checked against measurement. In r²SCAN a larger supercell with four k-points makes the relaxation energy 27% lower. If the defect's level is nearly degenerate, those four can hide a real Jahn–Teller distortion, and that cell's value may itself be too low. Neither cell's value is known to be right. This capture's own is the first cell's, so it and the distance, Huang–Rhys factor, barrier and emission that go with it can't be trusted. The zero-phonon line doesn't depend on it."]}, "run_times": ["HSE06 single point, with a search for lower states, in our DFT code, 2 runs (54 atoms): 76 to 274 s each on 8 vCPUs (AMD EPYC, Intel Xeon).", "HSE06 relaxation, with a search for lower states, in our DFT code, 4 runs (54 atoms): 43 to 809 s each on 8 vCPUs (AMD EPYC, Intel Xeon).", "HSE06 band edges of the host in our DFT code (2 atoms): 4 s on 16 vCPUs (AMD EPYC).", "DD-RSH-CAM single point, with a search for lower states, in our DFT code, 2 runs (54 atoms): 85 to 338 s each on 8 vCPUs (AMD EPYC, Intel Xeon).", "DD-RSH-CAM relaxation, with a search for lower states, in our DFT code, 4 runs (54 atoms): 68 to 484 s each on 8 vCPUs (AMD EPYC, Intel Xeon).", "DD-RSH-CAM band edges of the host in our DFT code (2 atoms): 4 s on 16 vCPUs (AMD EPYC).", "HSE06 single point of a reference in our DFT code, 2 runs (2 to 12 atoms): 16 to 18 s each on 8 vCPUs (AMD EPYC).", "r²SCAN single point, with a search for lower states, in our DFT code, 4 runs (54 atoms): 49 to 142 s each on 8 vCPUs (Intel Xeon).", "r²SCAN single point of a reference in our DFT code, 2 runs (2 to 12 atoms): 3 s each on 8 vCPUs (AMD EPYC).", "G₀W₀ of the host in our DFT code (2 atoms): 21 s on 16 vCPUs (Intel Xeon).", "G₀W₀ of a doped supercell in our DFT code, 2 runs (54 atoms): 42 to 45 s each on 16 vCPUs (Intel Xeon)."]}